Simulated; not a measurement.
{"formula": "ZrRhAs", "space_group": "F-43m", "property": "spin–orbit splittings at the band edges", "method": {"name": "r²SCAN with spin–orbit coupling", "program": "dft", "known_error": "In our tests on 11 semiconductors with no atom heavier than tellurium, r²SCAN's split-off energies were typically 5% under the measured ones (in Carrier and Wei, arXiv:cond-mat/0403409), while its gaps are usually too narrow, and its spin splittings have had only one test against measurement (Sakano et al., arXiv:1205.3005)."}, "notes": ["The bands, and so the gap, were made self-consistent with spin–orbit coupling, with no atom moved.", "Coordinates of k are in the reciprocal axes of the conventional cell.", "The remaining notes are on the crystal's structure and ground state.", "The gap in r²SCAN is typically 20 to 30% too narrow, by our tests."], "caution": "The crystal's structure or ground state is in some doubt; see the notes after the results.", "values": {"r²SCAN_gap_without_the_coupling_eV": 1.48, "r²SCAN_gap_with_the_coupling_eV": 1.42, "valence_top_at": "Γ", "conduction_bottom_at": "near k = (0.5, 0, 0)", "valence_split_off_energy_eV": 0.16, "valence_spin_splitting_meV": 0, "conduction_spin_splitting_meV": 0}, "structure": {"cell": {"a": 6.072}, "sites": [["Zr", "4a", 0, 0, 0], ["Rh", "4c", 0.25, 0.25, 0.25], ["As", "4b", 0.5, 0.5, 0.5]], "relaxed_in": "r²SCAN", "starting_structure": "a calculated one, made by putting other elements into a structure from the Materials Project or the Crystallography Open Database and relaxing it with the learned potential PET-OMat"}, "ground_state": {"method": "r²SCAN", "program": "dft", "energy_above_hull_meV_per_atom": 9, "magnetic_order": "none"}, "notes_on_the_results": {"notes": ["Without the coupling, the valence edge at Γ is a threefold level. With it, the edge there is fourfold, counting spins, and a twofold level lies 165 meV lower, which is the split-off energy.", "Without the coupling, the conduction edge isn't a threefold level that lies clear of the other bands, so it gets no split-off energy.", "Spins at the valence edge: the band's two branches lie within 1 meV of each other. At Γ the level is fourfold, or nearly, so no one linear coefficient describes it. In the directions that were tried, a step of 0.004 Å⁻¹ parts the two levels nearest the gap as an α of up to 0.05 eV Å would, which doesn't count.", "Spins at the conduction edge: the band's two branches lie within 1 meV of each other. The edge is a valley away from the k-points at which time reversal makes them meet, so it has no linear coefficient. Of such points the band comes nearest to the edge at X, 51 meV higher, near which its branches part by 2αk, with α of 0.08 eV Å across [1 0 0] and next to nothing along it.", "The remaining notes are on the crystal's structure and ground state.", "The crystal lies 9 meV per atom above another structure of this formula, one built by analogy with a form of ZrRhP, in space group Pnma."]}, "run_times": {"this_property": ["r²SCAN+SOC single point with band energies (3 atoms, 6×6×6 k-mesh, with a search for the band edges over many further k-points): 12 s on 4 vCPUs (AMD EPYC)."]}}